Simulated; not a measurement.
{"series": "dissociative adsorption, as the face changes (reaction: Ga(CH₃)₃(g) → Ga(CH₃)₂* + CH₃*; crystal: Ge; cover of the other sites: H)", "what_changes": "the face", "about": "These values are gathered from the members' own records, and the series may have further members that aren't given here. A pair of members is compared in the methods that have both. The methods disagree on it if two put it in opposite orders, each by more than any stated margin, and it's otherwise too close to tell if one is within that margin. Signs are counted likewise. A percentage is null where the mean size is within the margin. Agreement between methods doesn't show that they're right.", "quantities": [{"quantity": "the adsorption energy, in eV", "methods_and_checks": ["Plane-wave PAW DFT on slabs in the DFT code, with no zero-point terms. A learned potential proposed the structures, r²SCAN+rVV10 converged them, and any other method is a single point on those. This sort of step missed our check against measurements. Against 3 measured activation energies of hydrides' and HCl's sticking on Si(001) and Ge(001), with zero-point terms added and the lowest of our mechanisms for each, r²SCAN+rVV10 was off by 0.33 eV on average (98% of their mean size), and too low in each. On the same structures the error was 0.26 eV (77%) in HSE06-D3(BJ), 0.21 eV (62%) in rev-vdW-DF2, 0.19 eV (57%) in RPBE. An apparent activation energy of sticking is only a rough measure of the saddle's energy from the gas. RPBE has no dispersion term, so can put a state that dispersion binds, as it does a large adsorbed molecule, far too high. The methods' agreement is therefore also counted without it. A value “on a cluster” is a hybrid's on the slab, corrected to the named method on a cluster that is cut from it, and so isn't independent of that hybrid's."], "members": [{"member": "(001)-2×1, at the two atoms of one dimer (bare Ge and bare Ge)", "r²SCAN+rVV10": -0.75, "HSE06-D3(BJ)": -0.82, "rev-vdW-DF2": -0.59, "RPBE": 0.21, "ωB97M-V on a cluster": -0.74}, {"member": "(110), at two bonded surface atoms (bare Ge and bare Ge)", "r²SCAN+rVV10": -0.65, "HSE06-D3(BJ)": -0.71, "rev-vdW-DF2": -0.51, "RPBE": 0.15, "ωB97M-V on a cluster": -0.66}], "agreement": {"margin": 0.03, "all methods but RPBE and ωB97M-V on a cluster": {"on_each_member's_sign": {"agree": 2, "disagree": 0}, "on_each_pair's_order": {"agree": 1, "disagree": 0}}, "all methods": {"on_each_member's_sign": {"agree": 0, "disagree": 2}, "on_each_pair's_order": {"agree": 0, "disagree": 1}}, "HSE06-D3(BJ) against r²SCAN+rVV10": {"on_each_member's_sign": {"agree": 2, "disagree": 0}, "on_each_pair's_order": {"agree": 1, "disagree": 0}, "mean_difference": -0.065, "mean_absolute_difference_as_percent_of_the_mean_size": 9.3, "mean_absolute_difference_in_changes_between_members_as_percent_of_their_mean_size": 10.0}, "rev-vdW-DF2 against r²SCAN+rVV10": {"on_each_member's_sign": {"agree": 2, "disagree": 0}, "on_each_pair's_order": {"agree": 1, "disagree": 0}, "mean_difference": 0.15, "mean_absolute_difference_as_percent_of_the_mean_size": 21.4, "mean_absolute_difference_in_changes_between_members_as_percent_of_their_mean_size": 20.0}, "RPBE against r²SCAN+rVV10": {"on_each_member's_sign": {"agree": 0, "disagree": 2}, "on_each_pair's_order": {"agree": 0, "disagree": 1}, "mean_difference": 0.88, "mean_absolute_difference_as_percent_of_the_mean_size": 125.7, "mean_absolute_difference_in_changes_between_members_as_percent_of_their_mean_size": 160.0}, "ωB97M-V on a cluster against r²SCAN+rVV10": {"on_each_member's_sign": {"agree": 2, "disagree": 0}, "on_each_pair's_order": {"agree": 1, "disagree": 0}, "mean_difference": 0.0, "mean_absolute_difference_as_percent_of_the_mean_size": 1.4, "mean_absolute_difference_in_changes_between_members_as_percent_of_their_mean_size": 20.0}}}, {"quantity": "the reaction energy, in eV", "methods_and_checks": ["Plane-wave PAW DFT on slabs in the DFT code, with no zero-point terms. A learned potential proposed the structures, r²SCAN+rVV10 converged them, and any other method is a single point on those. This sort of step missed our check against measurements. Against 3 measured activation energies of hydrides' and HCl's sticking on Si(001) and Ge(001), with zero-point terms added and the lowest of our mechanisms for each, r²SCAN+rVV10 was off by 0.33 eV on average (98% of their mean size), and too low in each. On the same structures the error was 0.26 eV (77%) in HSE06-D3(BJ), 0.21 eV (62%) in rev-vdW-DF2, 0.19 eV (57%) in RPBE. An apparent activation energy of sticking is only a rough measure of the saddle's energy from the gas. RPBE has no dispersion term, so can put a state that dispersion binds, as it does a large adsorbed molecule, far too high. The methods' agreement is therefore also counted without it. A value “on a cluster” is a hybrid's on the slab, corrected to the named method on a cluster that is cut from it, and so isn't independent of that hybrid's."], "members": [{"member": "(001)-2×1, at the two atoms of one dimer (bare Ge and bare Ge)", "r²SCAN+rVV10": -2.2, "HSE06-D3(BJ)": -2.34, "rev-vdW-DF2": -1.83, "RPBE": -1.21, "ωB97M-V on a cluster": -2.3}, {"member": "(110), at two bonded surface atoms (bare Ge and bare Ge)", "r²SCAN+rVV10": -2.1, "HSE06-D3(BJ)": -2.28, "rev-vdW-DF2": -1.7, "RPBE": -0.9, "ωB97M-V on a cluster": -2.21}], "agreement": {"margin": 0.03, "all methods but RPBE and ωB97M-V on a cluster": {"on_each_member's_sign": {"agree": 2, "disagree": 0}, "on_each_pair's_order": {"agree": 1, "disagree": 0}}, "all methods": {"on_each_member's_sign": {"agree": 2, "disagree": 0}, "on_each_pair's_order": {"agree": 1, "disagree": 0}}, "HSE06-D3(BJ) against r²SCAN+rVV10": {"on_each_member's_sign": {"agree": 2, "disagree": 0}, "on_each_pair's_order": {"agree": 1, "disagree": 0}, "mean_difference": -0.16, "mean_absolute_difference_as_percent_of_the_mean_size": 7.4, "mean_absolute_difference_in_changes_between_members_as_percent_of_their_mean_size": 40.0}, "rev-vdW-DF2 against r²SCAN+rVV10": {"on_each_member's_sign": {"agree": 2, "disagree": 0}, "on_each_pair's_order": {"agree": 1, "disagree": 0}, "mean_difference": 0.385, "mean_absolute_difference_as_percent_of_the_mean_size": 17.9, "mean_absolute_difference_in_changes_between_members_as_percent_of_their_mean_size": 30.0}, "RPBE against r²SCAN+rVV10": {"on_each_member's_sign": {"agree": 2, "disagree": 0}, "on_each_pair's_order": {"agree": 1, "disagree": 0}, "mean_difference": 1.1, "mean_absolute_difference_as_percent_of_the_mean_size": 50.9, "mean_absolute_difference_in_changes_between_members_as_percent_of_their_mean_size": 210.0}, "ωB97M-V on a cluster against r²SCAN+rVV10": {"on_each_member's_sign": {"agree": 2, "disagree": 0}, "on_each_pair's_order": {"agree": 1, "disagree": 0}, "mean_difference": -0.105, "mean_absolute_difference_as_percent_of_the_mean_size": 4.9, "mean_absolute_difference_in_changes_between_members_as_percent_of_their_mean_size": 10.0}}}]}